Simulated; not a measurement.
{"formula": "Sc2Ni3PtSi4", "space_group": "P-4m2", "property": "magnetic ground state among collinear orders", "method": {"name": "r²SCAN", "program": "dft", "known_error": "On metals of V to Ni other than oxides and halides in our tests, it told rightly whether a magnet has a net moment or is an antiferromagnet in 82 of 96, made strong magnets' net moments 14% too large on average, and gave moments to 13 of 22 that have no magnetic order. Its competing phases and elements may have used any of our builds. Put on one zero, their energies agreed within 0.13 meV per atom in nine of ten, but about one magnetic run in fifty ended in another state."}, "notes": ["The moments are spins alone, and a site's is that within a sphere whose radius is about 0.4 of its atom's shortest bond.", "A label such as Ni1 counts that element's sites, in the structure's order.", "The values with spin–orbit coupling rest on a further run, with no atom moved and the spins started along c. All the others leave it out.", "Plain r²SCAN's moments in the antiferromagnetic metals that we tested were about right where the measured ones are large, but 1 to 2 μB too high where those are about 2 μB or less. Plain r²SCAN also gives moments, small or large, to many metals that have no magnetic order."], "caution": "Some of these results are doubtful; see the notes after them.", "values": {"magnetic_order": "antiferromagnetic", "kind_of_order_is_decided_in_this_method": false, "net_moment_μB_per_formula_unit": 0.0, "site_moments_μB": {"Ni1": [0.44, -0.44]}, "with_spin_orbit": {"sizes_of_spin_moments_μB": {"Ni": {"from": 0.0, "to": 0.43}}}, "without_it_on_the_same_k_points": {"sizes_of_spin_moments_μB": {"Ni": {"from": 0.0, "to": 0.44}}}, "list_of_orders": [{"order": "parallel spins", "energy_meV_per_magnetic_atom": 0}, {"order": "the ground state's order (spins opposed in all of the Ni1–Ni1 pairs at 3.84 Å and all at 9.63 Å)", "energy_meV_per_magnetic_atom": 1.0}, {"order": "spins opposed in none of the Ni1–Ni1 pairs at 3.84 Å and all at 9.63 Å", "energy_meV_per_magnetic_atom": 2.5}, {"order": "spins opposed in all of the Ni1–Ni1 pairs at 3.84 Å and none at 9.63 Å", "energy_meV_per_magnetic_atom": 2.6}]}, "structure": {"cell": {"a": 3.836, "c": 9.631}, "sites": [["Sc", "2g", 0, 0.5, 0.2601], ["Ni", "1a", 0, 0, 0], ["Ni", "2g", 0, 0.5, 0.6254], ["Pt", "1b", 0.5, 0.5, 0], ["Si", "1c", 0.5, 0.5, 0.5], ["Si", "1d", 0, 0, 0.5], ["Si", "2g", 0, 0.5, 0.8534]], "relaxed_in": "r²SCAN", "starting_structure": "a calculated one from the Alexandria database"}, "ground_state": {"method": "r²SCAN", "program": "dft", "energy_above_hull_meV_per_atom": 5}, "notes_on_the_results": {"notes": ["By their coarse meshes of k-points, the list's energies can be several meV off.", "The magnetic order is undecided, since the lowest states are too close to rank with confidence. One of them has a net moment of 0.6 μB per formula unit, and the values are for another. Spins are opposed in all of the Ni1–Ni1 pairs at 3.84 Å and in none at 5.43 Å. The spins form alternating (111) layers, 2.6 Å apart.", "This is the lowest state found from eight collinear starts. The list's distances and energies, per magnetic atom, are from rougher runs with fewer k-points, on the structure relaxed from parallel spins. With the full k-points, and relaxed only where that promised a gain, this state lies 1.1 meV per magnetic atom below parallel spins. Relaxing this order promised next to no gain, so its structure is the one to which the parallel start relaxed. The list leaves out further states, from +17.6 up. The atoms that count as magnetic here are 1/3 of the Ni."]}}